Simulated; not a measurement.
{"formula": "RbLi4Cu3Cl12", "space_group": "Im-3", "property": "relaxed structure and formation energy", "method": {"name": "r²SCAN", "program": "dft", "known_error": "On oxides and halides in our tests, it missed measured formation enthalpies by 0.07 eV per atom and volumes by 1% on average. Its competing phases and elements may have used any of our builds. Put on one zero, their energies agreed within 0.13 meV per atom in nine of ten, but about one magnetic run in fifty ended in another state."}, "notes": ["A learned potential took the relaxation's first steps, and DFT finished it. No distortion of lower symmetry was looked for, except any that an order of spins or orbitals brings, so the crystal may be unstable against one.", "The hull is built from a list of measured and predicted phases of these elements, in the same method. Most of those were relaxed by a learned potential and then loosely by DFT, which in a few left the potential's cell as it was.", "In our tests the cohesive energies of 22 transition metals missed by 0.4 eV per atom on average, and a compound carries its elements' errors in proportion.", "The states at the Fermi level are averaged over about 0.1 eV.", "The formation energy is relative to bcc Rb, bcc Li, fcc Cu and Cl₂ molecules.", "Our list of phases has no other structure of this formula, so none was compared.", "Without a U, r²SCAN can turn an insulating oxide or halide with moments into a metal.", "r²SCAN can give a metal moments that are too large, or that the real one lacks, and can choose the wrong order."], "caution": "Some of these results are doubtful; see the notes after them.", "values": {"formation_energy_eV_per_atom": -1.362, "energy_above_hull_meV_per_atom": 44, "cohesive_energy_eV_per_atom": 3.08, "band_gap_eV": 0.0, "states_at_fermi_level_per_eV_per_atom": 0.7, "unenhanced_sommerfeld_coefficient_mJ_per_K2_per_mol_of_atoms": 1.65, "density_g_per_cm3": 2.95, "volume_Å3_per_atom": 20.53, "magnetic_order": "ferromagnetic", "kind_of_order_is_decided_in_this_method": false, "net_moment_μB_per_formula_unit": 2.0, "dimensions_of_bonding": 3, "is_polar": false, "nearest_neighbours_Å": {"Cu–Cl": 2.25, "Li–Cl": 2.57, "Rb–Cl": 3.44}, "neighbours": {"Rb": "12 Cl at 3.44 Å [RbCl₁₂ icosahedron]", "Li": "6 Cl at 2.57 Å [LiCl₆ octahedron, angles 86 to 94°]", "Cu": "4 Cl at 2.25 Å [CuCl₄ square]", "Cl": "1 Cu at 2.25 Å, 2 Li at 2.57 Å and 1 Rb at 3.44 Å"}, "lowest_mixture_of_other_formulas": [{"formula": "CuCl2", "space_group": "C2/m", "share_of_atoms": 0.4, "formation_energy_eV_per_atom": -0.755, "structure_is_from": "the Materials Project"}, {"formula": "LiCl", "space_group": "Fm-3m", "share_of_atoms": 0.4, "formation_energy_eV_per_atom": -2.071, "structure_is_from": "the Materials Project"}, {"formula": "RbCl3", "space_group": "Pnma", "share_of_atoms": 0.1, "formation_energy_eV_per_atom": -1.22, "structure_is_by_analogy": true}, {"formula": "Rb3Cu2Cl7", "space_group": "Ccce", "share_of_atoms": 0.1, "formation_energy_eV_per_atom": -1.532, "structure_is_from": "the Materials Project"}], "energy_above_that_mixture_meV_per_atom": 44}, "structure": {"cell": {"a": 9.364}, "sites": [["Rb", "2a", 0, 0, 0], ["Li", "8c", 0.25, 0.25, 0.25], ["Cu", "6b", 0, 0.5, 0.5], ["Cl", "24g", 0, 0.1675, 0.3272]], "relaxed_in": "r²SCAN", "before_relaxation": {"source": "a calculated one from the Alexandria database", "space_group": "Im-3", "cell": {"a": 9.478}, "sites": [["Rb", "2a", 0, 0, 0], ["Li", "8c", 0.25, 0.25, 0.25], ["Cu", "6b", 0, 0.5, 0.5], ["Cl", "24g", 0, 0.1661, 0.3277]]}}, "notes_on_the_results": {"notes": ["Another state ties with parallel spins, which are shown by convention.", "Through its 6 Cl, Li shares corners with 6 Li (Li–Cl–Li 131°) and 6 Cu. Through its 4 Cl, Cu shares corners with 8 Li. That count leaves out Rb.", "The magnetic order is undecided, since the lowest states are too close to rank with confidence.", "Its Fermi level lies less than 0.1 eV above a gap of about 0.4 eV, with 2 electrons between them for every 20 atoms, and less than 0.1 eV below a gap of about 0.9 eV, with 1 hole between them for every 20 atoms."]}, "run_times": {"relaxation_and_ground_state": ["The learned potential PET-MAD, first guess at the structure, which DFT may not use (20 atoms): 10 s on 4 vCPUs (Intel Xeon).", "r²SCAN single point, 3 runs (20 atoms): from 5 s (4×4×4 k-mesh, light settings) to 9 s (4×4×4 k-mesh, spin-polarised, light settings) on 4 vCPUs (AMD EPYC), summing to 20 s.", "r²SCAN single point, 6 runs (spin-polarised): from 7 s (20 atoms, 4×4×4 k-mesh, light settings) to 15 s (20 atoms, 6×6×6 k-mesh) on 16 vCPUs (AMD EPYC), summing to 61 s.", "r²SCAN relaxation (20 atoms, 5×5×5 k-mesh, spin-polarised, 5 steps): 8 s on 16 vCPUs (AMD EPYC).", "r²SCAN single point with band energies, 2 runs (20 atoms, 6×6×6 k-mesh, spin-polarised): 8 s (bands at 13 k-points) and 11 s (bands at 35 k-points) on 16 vCPUs (AMD EPYC).", "Together these used 25 vCPU-minutes."]}}